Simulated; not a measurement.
{"property": "how strain changes a hop's barrier", "host": "fcc Au", "formula": "Au", "defect": "a vacancy of Au", "symbol": "v_Au", "method": "Plane-wave PAW DFT, in a supercell of 108 sites with 4×4×4 k-points, Methfessel–Paxton smearing of 0.2 eV and the defect's own symmetry, at 0 K and without vibrations, dispersion or spin–orbit coupling. The hop is a nearest neighbour's into the vacancy, and no other path was searched. PBEsol relaxed the atoms to 0.005 eV/Å without strain, and to 0.01 at each strain of the series. The saddle, to twice those forces, came from a minimum-mode search on 2×2×2 k-points that tested its curvature and order once but not its ends, and was mostly followed by relaxations across that mode and our own Newton steps along it. r²SCAN and RPBE each moved the atoms again, without strain. Each method has its own lattice and elastic constants, and its cutoff's middle is 390 eV in PBEsol, 450 eV in r²SCAN and 390 eV in RPBE. Each relaxed cell was searched for lower electronic states of that symmetry. A strained one starts from the unstrained structure and magnetic order, so another form may come lower under strain. Dipoles come from the stress less the perfect supercell's, averaged over the defect's own symmetry.", "known_error": "This kind missed its check against measurements. The main methods missed five measured migration volumes, all small and four of them in metals, by 93% of their mean size on average, and one in its sign. PBEsol came within 15% on average of ten activation volumes of diffusion in Cu, Ag, Au and Al, but those are mostly the vacancy's formation. Five interstitials' anisotropies at rest in bcc metals came within 4% on average, though four were measured only as one range. No compound or saddle's anisotropy was checked. The k-mesh suits the barrier and the migration volume, in which its error mostly cancels, but is coarse for each state's own relaxation volume and dipole. ", "definitions": "Strain and stress are positive in tension. The conventional cell's a lies along x and its b in the plane of x and y, and tensors are listed as xx, yy, zz, yz, xz and xy. The elastic dipole is minus the formation energy's slope in the strain, with the atoms' chemical potentials fixed. The relaxation volume is that energy's slope in the pressure, where 1 Å³ is 6.24 meV/GPa. It's the crystal's change of volume at a fixed number of sites. An atom's listed neighbours are only its nearest, and may leave out bonds that are over about a tenth longer. So these volumes and the series leave out the new site that a vacancy's atom may take elsewhere, which its formation volume and enthalpy would include. The barrier is the saddle's energy over the lowest form's, which needn't lie beside it, and leaves out the defect's formation. The migration dipole is the saddle's less the mean over the lowest form's orientations, and a positive migration volume means that pressure raises the barrier. Under biaxial strain the crystal is a film on the named plane with a free face, and under uniaxial stress a bar along the named direction with free sides, both by linear elasticity. Slopes are for the printed orientation under each equivalent plane or direction. The series takes at each sign the one that lowers the energy most, as if the defect could turn, and does so for the form and the saddle separately, so it gives the easiest copy of this hop, which needn't be enough for long-range travel. The barrier's slopes hold only while a strain splits the lowest form's orientations by less than kT.", "notes": [], "host_crystal": {"space_group": "Fm-3m", "a_b_c_Å": {"PBEsol": [4.083, 4.083, 4.083], "r²SCAN": [4.124, 4.124, 4.124], "RPBE": [4.198, 4.198, 4.198]}, "volume_per_atom_Å3": {"PBEsol": 17.01, "r²SCAN": 17.54, "RPBE": 18.5}, "bulk_modulus_GPa": {"PBEsol": 175, "r²SCAN": 154, "RPBE": 121}, "elastic_constants_in_PBEsol_GPa": {"C11": 193, "C12": 166, "C44": 34}}, "saddle": {"structure_in_PBEsol": {"point_group_within_0.04_Å": "mmm", "in_words": "One Au lies between the sites, with 4 Au at 2.66 Å. A site of Au, which in the perfect crystal has 12 neighbours at a mean 2.89 Å, is empty, with 7 Au at 2.74 to 2.84 Å and 4 Au at 3.02 Å from its middle. A second has the same distances.", "nearest_atoms_Å": ["Au 0.00 0.00 0.00", "Au 1.05 -1.05 2.20", "Au -1.05 1.05 2.20", "Au 1.05 -1.05 -2.20", "Au -1.05 1.05 -2.20", "Au -2.93 0.94 0.00", "Au -0.94 2.93 0.00", "Au 2.93 -0.94 0.00", "Au 0.94 -2.93 0.00", "Au 3.00 3.00 0.00", "Au -3.00 -3.00 0.00", "Au -3.01 -1.01 2.03", "Au 1.01 3.01 2.03", "Au 3.01 1.01 2.03", "Au -1.01 -3.01 2.03", "Au -3.01 -1.01 -2.03", "Au 1.01 3.01 -2.03", "Au 3.01 1.01 -2.03", "Au -1.01 -3.01 -2.03"]}, "Bader_charges_and_volumes_in_PBEsol": "Au +0.00 e and 20.3 Å³"}, "hop": {"largest_moves_between_its_ends": "Au by (-2.1, -2.1, 0.0) Å", "barrier_eV": {"PBEsol": 0.64, "r²SCAN": 0.5, "RPBE": 0.47}, "migration_dipole_eV": {"PBEsol": [1.3, 1.3, 6.4, 0.0, 0.0, -0.5], "r²SCAN": [1.2, 1.2, 5.5, 0.0, 0.0, -0.4], "RPBE": [1.2, 1.2, 5.0, 0.0, 0.0, -0.3]}, "migration_volume_Å3": {"PBEsol": 2.7, "r²SCAN": 2.8, "RPBE": 3.2}, "slopes_of_the_barrier": {"meV_per_%_of_biaxial_strain": {"(1 1 1), (1 1 -1)": {"PBEsol": -27, "r²SCAN": -22, "RPBE": -19}, "(1 -1 -1), (1 -1 1)": {"PBEsol": -11, "r²SCAN": -7, "RPBE": -9}}, "meV_per_%_of_strain_under_uniaxial_stress": {"[1 0 0], [0 1 0]": {"PBEsol": 23, "r²SCAN": 19, "RPBE": 17}, "[0 0 1]": {"PBEsol": -53, "r²SCAN": -44, "RPBE": -39}}}, "classical_rates_with_an_assumed_prefactor_of_1e13_per_s": {"at_400_°C": {"log10_of_hops_per_s": {"PBEsol": 8.2, "r²SCAN": 9.2, "RPBE": 9.5}, "factor_at_1_GPa_of_pressure": {"PBEsol": 0.74, "r²SCAN": 0.74, "RPBE": 0.71}, "range_of_the_methods_in_decades": 1.3}}}, "agreement_of_the_methods": "Each of the defect's volumes and slopes has 3 methods. Of the 7 that aren't close to zero, they agree on every sign, and their range is a median 26% of the largest size.", "series_in_PBEsol": {"hydrostatic_pressure": {"volume_change_%": [-1.5, 0.0, 1.5], "pressure_GPa": [2.75, 0.0, -2.5], "saddle": {"mean_distance_from_an_empty_site_of_Au_to_its_neighbours_less_any_that_has_left_its_site_Å": [2.869, 2.886, 2.903]}, "barrier_eV": [0.691, 0.645, 0.601]}, "biaxial_strain_on_(1 1 1)_unless_another_is_named": {"strain_%": [-2.0, -1.0, 0.0, 1.0, 2.0], "stress_GPa": [-4.1, -1.83, 0.0, 1.45, 2.59], "volume_change_per_unit_strain": 0.62, "saddle": {"plane": ["(1 -1 -1)", "(1 -1 -1)", null, "(1 1 1)", "(1 1 1)"], "mean_distance_from_an_empty_site_of_Au_to_its_neighbours_less_any_that_has_left_its_site_Å": [2.874, 2.881, 2.886, 2.895, 2.903]}, "barrier_eV": [0.684, 0.661, 0.645, 0.619, 0.59]}, "uniaxial_stress_along_[1 0 0]_unless_another_is_named": {"strain_%": [-1.0, 0.0, 1.0], "stress_GPa": [-0.35, 0.0, 0.42], "volume_change_per_unit_strain": 0.07, "saddle": {"direction": ["[1 0 0]", null, "[0 0 1]"], "mean_distance_from_an_empty_site_of_Au_to_its_neighbours_less_any_that_has_left_its_site_Å": [2.885, 2.886, 2.886]}, "barrier_eV": [0.625, 0.645, 0.595]}}, "run_times": ["PBEsol relaxation and search for lower states of the perfect supercell, in the DFT code (108 atoms): 73 s on 32 vCPUs (AMD EPYC).", "PBEsol relaxation and search for lower states, in the DFT code (107 atoms): 108 s on 32 vCPUs (AMD EPYC).", "PBEsol relaxations and searches for lower states under strain of the perfect supercell, in the DFT code, 5 runs (108 atoms): 198 to 465 s each on 32 vCPUs (AMD EPYC).", "PBEsol relaxations and searches for lower states under strain, in the DFT code, 3 runs (107 atoms): 194 to 714 s each on 32 vCPUs (AMD EPYC).", "PBEsol saddle search, in the DFT code (107 atoms): 319 s on 32 vCPUs (AMD EPYC).", "PBEsol saddle search and search for lower states, in the DFT code (107 atoms): 185 s on 32 vCPUs (AMD EPYC).", "PBEsol saddle searches and searches for lower states under strain, in the DFT code, 3 runs (107 atoms): 467 to 1,018 s each on 32 vCPUs (AMD EPYC).", "r²SCAN relaxation and search for lower states of the perfect supercell, in the DFT code (108 atoms): 88 s on 32 vCPUs (AMD EPYC).", "r²SCAN relaxation and search for lower states, in the DFT code (107 atoms): 151 s on 32 vCPUs (AMD EPYC).", "r²SCAN saddle search and search for lower states, in the DFT code (107 atoms): 293 s on 32 vCPUs (AMD EPYC).", "RPBE relaxation and search for lower states of the perfect supercell, in the DFT code (108 atoms): 39 s on 32 vCPUs (AMD EPYC).", "RPBE relaxation and search for lower states, in the DFT code (107 atoms): 67 s on 32 vCPUs (AMD EPYC).", "RPBE saddle search and search for lower states, in the DFT code (107 atoms): 118 s on 32 vCPUs (AMD EPYC)."]}